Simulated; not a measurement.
{"formula": "Rb2SmTbO4", "space_group": "P2/m", "property": "band gap", "method": {"name": "HSE06, without phonons or spin–orbit coupling", "program": "our DFT code", "known_error": "In our tests on crystals other than halides to which it gave 4 to 6 eV, HSE06 missed 14 measured band gaps by 0.4 eV on average, nearly always too narrow, and 28 edges of absorption by as much, either way."}, "notes": ["Real 4f levels can lie within the gap, and absorb light below it.", "Coordinates of k are in the reciprocal axes of the conventional cell.", "The remaining notes are on the crystal's structure and ground state.", "Sm and Tb are calculated as trivalent, with their 4f electrons held in the core, so those moments and levels are left out. Their PAW files are pslibrary's, regenerated with an added f projector that was set by agreement with VASP."], "structure": {"cell": {"a": 6.135, "b": 3.542, "c": 6.842, "beta": 107.39}, "sites": [["Rb", "1a", 0, 0, 0], ["Rb", "1e", 0.5, 0.5, 0], ["Sm", "1f", 0, 0.5, 0.5], ["Tb", "1g", 0.5, 0, 0.5], ["O", "2m", 0.2311, 0, 0.6789], ["O", "2n", 0.2786, 0.5, 0.3223]], "relaxed_in": "r²SCAN", "starting_structure": "a calculated one from the Alexandria database"}, "values": {"band_gap_eV": 4.92, "gap_type": "indirect", "valence_top_at": "Γ", "conduction_bottom_at": "zone-boundary point k = (0.5, 0.5, −0.5)", "least_direct_gap_eV": 4.97, "least_direct_gap_at": "Γ"}, "ground_state": {"method": "r²SCAN", "program": "our DFT code", "energy_above_hull_meV_per_atom": 2, "band_gap_eV": 3.93, "magnetic_order_without_4f_moments": "none"}, "notes_on_the_results": {"notes": ["The remaining notes are on the crystal's structure and ground state.", "Sm's empty 4f level may really lie below the conduction band, and narrow the gap. Tb's filled 4f level can really lie above the anions' bands, and narrow the gap greatly. Tb₂O₃'s measured optical gap is 3.8 eV (quoted by Gillen et al., arXiv:1208.0503), while in our test HSE06 gave 5.1 with Tb's 4f shell frozen."]}, "run_times": {"this_property": ["Our DFT code, HSE06 single point with band energies (8 atoms, 48 k-points, bands at 6 k-points): 69 s on 16 vCPUs (Intel Xeon)."]}}